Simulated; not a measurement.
{"formula": "Li4Ni5O10", "space_group": "P-1", "property": "orbital make-up of the electronic states", "method": {"name": "r²SCAN+U (U = 2.4 eV on Ni), with Löwdin's projections of the states", "program": "our DFT code", "known_error": "In our tests on eleven compounds of Cr to Ni, VASP's U, which acts on other orbitals than our DFT code's, gave the d states 1 to 9 points more of the valence edge, in one made the lowest empty state another band's, and moved the d states' centre up by up to 0.4 eV and the anion's p down by up to 0.6 in the five where those were compared, while another choice of orbitals often changes a share by 10 to 60% of itself."}, "notes": ["Our DFT code projects the states on free atoms' orbitals, made orthogonal by Löwdin's method, and our own script averages over energy, so counts and shares are approximate.", "A shell's centre is the mean energy of the middle 80% of its filled states, over all its element's atoms, and its marks are the means around their 10% and 90% points. Its count includes its share of the bonds, so a formally empty shell has one too.", "What a shell has below the lowest energy that is counted, as in the 2s bands of N, O and F, is left out, so its count can be short.", "Energies are from the valence-band top, and states are counted down to −12 eV. A shell may have gaps between its marks, so its centre is a mean and needn't be a level. Weight in a distant band can pull a mark far out, and the centre too.", "The U lowers the filled states of the shell that it acts on and raises the empty ones, so these figures depend on its size.", "The shares of the highest filled and the lowest empty state are means over any states that are degenerate with them. Those within 0.3 eV can differ, since a flatter band nearby can outweigh that state.", "The rest of the states lies in shells that aren't named, such as most elements' outer s, or in no orbital, as between the atoms. Most metals' empty p shells aren't projected on, so their neighbours' counts and shares take in part of that weight.", "The remaining notes are on the crystal's structure and ground state.", "In our tests on oxides of divalent Mn or Ni, the gap in r²SCAN with a U was mostly too narrow, by up to 1.8 eV.", "r²SCAN+U can choose the wrong magnetic order, or give one to a crystal that really has none."], "caution": "The crystal's structure or ground state is in some doubt; see the notes after the results.", "structure": {"cell": {"a": 5.032, "b": 5.768, "c": 6.354, "alpha": 104.72, "beta": 96.67, "gamma": 107.58}, "sites": [["Li", "2i", 0.1966, 0.8853, 0.3903], ["Li", "2i", 0.3996, 0.307, 0.8117], ["Ni", "1a", 0, 0, 0], ["Ni", "2i", 0.2031, 0.4029, 0.3997], ["Ni", "2i", 0.3952, 0.7973, 0.7978], ["O", "2i", 0.1041, 0.9185, 0.7007], ["O", "2i", 0.1241, 0.4662, 0.6839], ["O", "2i", 0.3266, 0.337, 0.1267], ["O", "2i", 0.3327, 0.8745, 0.0913], ["O", "2i", 0.4793, 0.7381, 0.514]], "relaxed_in": "r²SCAN+U (U = 2.4 eV on Ni)", "starting_structure": "a calculated one from the Materials Project"}, "values": {"filled_shells": {"Ni 3d": {"electrons_per_atom": 8.0, "centre_eV": -3.62, "lower_mark_eV": -6.0, "upper_mark_eV": -1.3}, "O 2p": {"electrons_per_atom": 5.0, "centre_eV": -3.39, "lower_mark_eV": -6.0, "upper_mark_eV": -1.0}}, "shares_within_0.3_eV_of_the_valence_band_top_percent": {"O 2p": 65, "Ni 3d": 32, "the rest": 3}, "shares_within_0.3_eV_of_the_conduction_band_bottom_percent": {"O 2p": 49, "Ni 3d": 46, "the rest": 5}, "shares_of_the_highest_filled_state_percent": {"O 2p": 68, "Ni 3d": 30, "the rest": 2}, "shares_of_the_lowest_empty_state_percent": {"Ni 3d": 48, "O 2p": 45, "the rest": 7}}, "ground_state": {"method": "r²SCAN+U", "program": "our DFT code", "energy_above_hull_meV_per_atom": 17, "magnetic_order": "antiferromagnetic"}, "notes_on_the_results": {"notes": ["The remaining notes are on the crystal's structure and ground state.", "The electrons with a U may settle in several states, and this is the lowest that a search found in this cell."]}, "run_times": {"this_property": ["Our DFT code, r²SCAN+U single point with density of states (38 atoms, 90 k-points, 594-point k-mesh for the density of states, spin-polarised): 3.0 min on 16 vCPUs (Intel Xeon)."]}}